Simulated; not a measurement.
{"formula": "K2SrIn7", "space_group": "Cmcm", "property": "core-level shift in X-ray photoemission", "of": {"line": "In 3d", "reference": "indium, in space group 139"}, "method": {"name": "r²SCAN without spin–orbit coupling, with a core electron lifted to the Fermi level on one atom in a supercell of 80 atoms, and the valence electrons relaxed (ΔSCF). Our own script subtracts the reference crystal's result", "program": "VASP 6.6.1", "known_error": "In our tests on 43 lines of metals it missed the measured shifts by 0.3 eV on average, and Pd's and Pt's in intermetallics were about 0.6 too high."}, "notes": ["The sites of In are numbered as the structure lists them, and a value without a site is the mean over its atoms.", "A positive shift is a higher binding energy than the reference's. The initial-state part is from the level's depth in the ground state, and the screening part is positive where the hole is screened less well than in the reference. Satellites, vibrations and surfaces are left out.", "The level's depth is from the crystal's own cell, and the screening part from two runs of the supercell with the same settings, with the hole and without. There the hole's atom is a species of its own, and the others may have softer PAW files.", "The reference was calculated at its measured structure."], "values": {"binding_energy_from_the_fermi_level_eV": 443.75, "binding_energy_shift_eV": -0.15, "initial_state_part_eV": -0.1, "screening_part_eV": -0.05, "binding_energy_from_the_fermi_level_by_site_eV": {"In1": 443.78, "In2": 443.7, "In3": 443.81, "In4": 443.7}, "binding_energy_shift_by_site_eV": {"In1": -0.12, "In2": -0.2, "In3": -0.09, "In4": -0.19}, "initial_state_part_by_site_eV": {"In1": -0.07, "In2": -0.13, "In3": -0.04, "In4": -0.15}, "screening_part_by_site_eV": {"In1": -0.05, "In2": -0.07, "In3": -0.04, "In4": -0.05}, "counted_from": "the Fermi level", "reference_counted_from": "the Fermi level"}, "structure": {"cell": {"a": 5.059, "b": 12.024, "c": 19.86}, "sites": [["K", "8f", 0, 0.1605, 0.0522], ["Sr", "4c", 0, 0.3414, 0.25], ["In", "4c", 0, 0.044, 0.25], ["In", "8f", 0, 0.1221, 0.6299], ["In", "8f", 0, 0.3593, 0.6751], ["In", "8f", 0, 0.4588, 0.0721]], "relaxed_in": "r²SCAN", "starting_structure": "a calculated one from the Materials Project"}, "ground_state": {"method": "r²SCAN", "program": "our DFT code", "energy_above_hull_meV_per_atom": 0, "magnetic_order": "none"}, "run_times": {"this_property": ["VASP, r²SCAN ground state with its core levels, 2 runs: 42 s (1 atom, 20×20×20 k-mesh) and 12 min (20 atoms, 160 k-points) on 16 vCPUs (AMD EPYC).", "VASP, r²SCAN ΔSCF core-level binding energy from a ground state and a core-hole run, 5 runs: from 4.8 min (27 atoms, 75 k-points) to 25 min (80 atoms, 12 k-points) on 16 vCPUs, summing to 83 min.", "Together these used 25 vCPU-hours.", "Its runs, timed or not, include those on its reference."]}}